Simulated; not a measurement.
{"material": "amorphous SiO₂/largely crystalline HfO₂ with an oxide layer of Bi, at 10.9×10¹⁴ cations/cm²", "family": "thinner and thicker dipole layers between amorphous silica and largely crystalline hafnia", "design": {"dopant": "Bi", "codopant": null, "share": 50, "cations": 12}, "added_cations_1e14_per_cm2": {"Bi": 10.88}, "method": "Learned potentials made this structure. NEP89 quenched the two films, and PET-MAD relaxed them, and then, with every mass set to 25 u, melted the middle of the stack at 5000 K, held it at 3200 K for 4.5 ps, cooled it to 1400 K in 9 ps and then to 100 K, and relaxed it. r²SCAN at 500 eV (PAW, Γ point, dipole correction) then relaxed it for up to 12 steps, towards 0.12 eV/Å. Atoms tagged 0 stayed where the potentials put them, and those tagged 2 moved as one body. The undoped stacks' and crystalline oxides' values were calculated beforehand in the DFT code, with the same PAW files. A threshold shift is the vacuum step of a blank, which is the same stack with a layer of HfO₂, less this stack's. The blank's layer has as many cations as this one. What HSE06 adds to the blank is taken from a blank with eight. No cell was tested for whether bonds still join the silica to the hafnia.", "check_against_measurements": "At this dose the method failed its check. With La, Al and Y, mean shifts from the blank were 0.37 V off, where predicting no shift gives 0.29, though the three came out in the measured order. From the stack with no layer, which wasn't the check's zero, they were 0.20 V off. The measured values were interpolated or scaled from other doses, and the other elements and quantities are unchecked at this one. No measured shift was compared for Bi.", "limits": "There is no silicon channel, gate metal or fixed charge, and the layer was put at the interface by hand. The potentials have no explicit long-range electrostatics. PET-MAD's energies favour large dipoles more than r²SCAN's do, so it probably exaggerates differences between layers. The slab's free faces can set its gap. The melt's height is fixed by an assumed volume for each oxide, which the added thickness mostly repeats.", "note": "This is one small glass. Its step scatters from glass to glass by 0.6 to 1.2 V, depending on the layer, so only the mean of many is a prediction. A state's shares are as the DFT code divides it among the atoms, and another division would give other shares.", "zero_of_the_shifts": "The blank only adds HfO₂ to HfO₂, which should shift nothing, yet its vacuum step lies 0.41 ± 0.05 V from that of the stack with no layer, for an unknown cause. So the zero of these shifts is unsure by about that much, and those from the blank were mostly more negative than the measured ones.", "threshold_shift_of_all_cells_V": {"mean": -0.987, "standard_error": 0.062, "cells": 127, "mean_from_the_stack_with_no_layer": -0.577}, "r2SCAN": {"vacuum_step_hafnia_less_silica_eV": -0.19, "slab_gap_eV": 2.939, "highest_filled_state_shares": {"O": 0.96, "Si": 0.0, "Hf": 0.04, "Bi": 0.0}, "lowest_empty_state_shares": {"O": 0.45, "Si": 0.01, "Hf": 0.02, "Bi": 0.52}, "threshold_shift_V": -1.524, "largest_force_left_eV_per_angstrom": 0.33, "dopants": {"Bi": {"effective_coordination_number": 3.51, "oxygen_bond_angstrom": 2.162, "share_of_its_oxygens_on_Si": 0.21, "share_of_its_oxygens_on_Hf": 0.46}}, "Si_O_Si_bridges": 45, "oxygens_on_one_Si": 6, "O_O_bonds": 0}, "structure_from_the_learned_potentials": {"cell_angstrom": [10.5, 10.5, 31.0], "elements": "O Si Si O O Si Si O O Si O O O O O O Si Si O O O O O Si O O O O O Si O O Si Si Si O O O O O Si O Si O O Si O Si O O O O O O Si Si Si O Si O Si O O O O O Si Si Si O O O O O O O Hf O O Hf Hf O Hf O Hf O O Hf O O O Hf O O Hf O Hf O O Hf O O O O Hf O O O Hf Hf O O O Hf O Hf O Hf O O O Hf O Hf O Hf O O O Hf O O Hf O O Hf O Hf O O O Hf O O O O Bi O O O O Bi O Bi Bi Bi O Bi O O Bi O O O Bi Bi Bi O Bi O O O O Bi", "tags": "011101101001001000001100111100000101100011010011010001100011010011011000122121121211212112122221111211222212211222212111211221121211122122112122111111111111111111111111111111", "positions_angstrom": [[3.617, 1.126, 7.234], [0.474, 0.724, 11.408], [8.105, 0.658, 11.768], [8.113, 0.812, 10.146], [2.63, 7.328, 5.408], [7.057, 5.752, 11.49], [3.022, 2.35, 11.247], [6.095, 4.151, 5.645], [3.52, 4.263, 15.13], [1.507, 3.139, 6.03], [9.418, 0.23, 5.861], [1.841, 8.353, 9.727], [2.141, 4.634, 5.791], [0.182, 6.115, 5.853], [6.152, 2.877, 10.001], [10.441, 2.784, 5.698], [6.279, 2.517, 5.835], [1.749, 6.162, 6.184], [7.219, 9.412, 6.713], [8.988, 1.961, 7.784], [3.021, 1.672, 9.771], [6.732, 5.466, 16.819], [2.459, 2.173, 5.134], [8.832, 9.543, 6.814], [6.1, 0.364, 16.985], [4.482, 8.198, 11.027], [10.039, 7.562, 10.793], [4.096, 6.401, 13.044], [9.32, 8.074, 6.418], [2.61, 7.685, 8.503], [4.846, 8.746, 6.174], [6.202, 2.205, 7.434], [6.778, 5.261, 6.635], [7.74, 8.347, 13.296], [9.443, 6.507, 6.789], [0.148, 1.155, 9.864], [7.012, 1.753, 12.289], [1.699, 2.822, 7.625], [9.465, 6.393, 8.421], [7.808, 2.2, 5.383], [0.992, 8.212, 11.073], [6.012, 6.212, 10.362], [3.26, 8.761, 5.951], [8.834, 0.134, 15.498], [5.09, 1.649, 5.118], [9.194, 1.832, 6.16], [2.5, 3.852, 11.342], [3.643, 7.816, 12.378], [9.324, 9.931, 8.313], [8.474, 5.434, 10.747], [3.969, 6.852, 8.817], [2.619, 8.9, 7.429], [6.53, 4.688, 8.135], [0.09, 8.476, 16.953], [6.022, 2.857, 11.6], [3.077, 2.262, 8.261], [6.088, 8.315, 7.08], [6.265, 6.781, 6.59], [9.725, 6.172, 9.984], [1.801, 1.481, 12.002], [3.602, 1.123, 5.603], [4.502, 2.328, 11.958], [8.343, 5.433, 6.29], [1.749, 6.509, 7.791], [7.771, 9.656, 12.261], [9.195, 8.082, 13.954], [5.746, 3.326, 8.512], [9.261, 0.891, 8.998], [5.155, 7.422, 9.762], [5.972, 8.356, 8.713], [3.092, 10.142, 5.101], [4.138, 3.494, 8.361], [3.138, 1.532, 16.563], [0.282, 7.93, 23.876], [0.33, 9.681, 25.831], [0.926, 3.896, 16.69], [1.696, 9.68, 24.356], [1.643, 5.944, 22.045], [6.885, 4.344, 19.996], [6.945, 2.673, 24.374], [10.076, 8.295, 18.91], [5.534, 0.928, 23.886], [8.216, 2.78, 20.634], [8.011, 3.109, 16.016], [9.537, 4.424, 25.466], [8.399, 9.536, 18.471], [8.389, 9.677, 25.896], [0.575, 4.295, 21.734], [4.559, 8.522, 16.265], [8.056, 4.423, 24.087], [2.018, 7.499, 12.108], [6.945, 6.174, 24.374], [3.132, 9.678, 25.89], [8.391, 6.177, 25.896], [1.696, 2.679, 24.353], [4.354, 6.129, 21.934], [5.297, 8.07, 21.7], [4.498, 2.742, 21.881], [1.636, 2.512, 22.309], [6.948, 9.675, 24.37], [8.866, 0.82, 21.584], [2.512, 1.01, 20.374], [5.575, 2.673, 25.846], [5.529, 4.423, 23.888], [1.695, 6.18, 24.356], [2.811, 7.93, 24.072], [8.782, 8.123, 20.606], [8.06, 7.925, 24.082], [9.535, 7.926, 25.466], [5.517, 4.407, 21.737], [6.862, 6.286, 22.119], [5.531, 7.919, 23.887], [8.39, 2.673, 25.899], [9.537, 0.926, 25.465], [5.576, 6.172, 25.847], [2.432, 9.407, 20.31], [0.28, 4.428, 23.874], [3.539, 1.14, 22.099], [5.338, 3.283, 17.455], [9.223, 4.772, 21.257], [0.332, 2.679, 25.831], [0.344, 0.822, 21.629], [7.089, 2.983, 22.228], [4.278, 4.427, 25.468], [5.574, 9.676, 25.837], [2.935, 6.046, 20.406], [1.478, 7.632, 19.427], [2.813, 0.927, 24.07], [7.293, 1.348, 19.597], [4.278, 7.926, 25.468], [4.26, 4.507, 20.02], [1.675, 9.912, 22.262], [7.744, 9.988, 20.534], [2.809, 4.432, 24.072], [0.331, 6.177, 25.832], [5.463, 5.087, 18.514], [0.284, 0.933, 23.874], [4.28, 0.926, 25.466], [3.159, 9.735, 18.413], [9.339, 3.478, 18.502], [8.062, 0.926, 24.079], [8.077, 6.231, 20.478], [3.133, 2.678, 25.883], [3.132, 6.18, 25.887], [9.192, 6.425, 18.656], [7.3, 6.954, 12.532], [4.486, 1.261, 18.186], [10.328, 2.558, 20.622], [3.817, 6.255, 18.201], [0.339, 9.981, 19.988], [3.662, 9.037, 13.414], [9.161, 4.902, 16.952], [6.816, 9.414, 22.209], [8.154, 1.141, 17.266], [5.05, 9.916, 14.796], [2.611, 6.03, 14.496], [9.624, 1.107, 12.263], [2.757, 7.952, 17.339], [1.45, 4.572, 19.852], [6.412, 6.726, 19.336], [0.494, 4.017, 11.875], [0.688, 9.671, 11.666], [6.623, 8.627, 14.414], [6.488, 4.34, 12.148], [6.493, 8.437, 17.869], [0.95, 2.895, 18.694], [10.381, 9.413, 15.068], [3.753, 7.868, 20.356], [6.112, 3.884, 15.561], [0.523, 5.27, 10.233], [1.064, 4.907, 13.666], [5.986, 9.246, 19.755], [4.179, 9.812, 21.734], [2.043, 2.781, 15.285]]}, "structure_after_r2SCAN": {"cell_angstrom": [10.5, 10.5, 31.0], "elements": "O Si Si O O Si Si O O Si O O O O O O Si Si O O O O O Si O O O O O Si O O Si Si Si O O O O O Si O Si O O Si O Si O O O O O O Si Si Si O Si O Si O O O O O Si Si Si O O O O O O O Hf O O Hf Hf O Hf O Hf O O Hf O O O Hf O O Hf O Hf O O Hf O O O O Hf O O O Hf Hf O O O Hf O Hf O Hf O O O Hf O Hf O Hf O O O Hf O O Hf O O Hf O Hf O O O Hf O O O O Bi O O O O Bi O Bi Bi Bi O Bi O O Bi O O O Bi Bi Bi O Bi O O O O Bi", "tags": "011101101001001000001100111100000101100011010011010001100011010011011000122121121211212112122221111211222212211222212111211221121211122122112122111111111111111111111111111111", "positions_angstrom": [[3.617, 1.126, 7.234], [0.459, 0.73, 11.365], [8.104, 0.664, 11.738], [8.11, 0.847, 10.119], [2.63, 7.328, 5.408], [7.043, 5.758, 11.493], [3.01, 2.333, 11.249], [6.095, 4.151, 5.645], [3.494, 4.093, 14.437], [1.507, 3.139, 6.03], [9.418, 0.23, 5.861], [1.835, 8.342, 9.719], [2.141, 4.634, 5.791], [0.182, 6.115, 5.853], [6.152, 2.876, 9.993], [10.441, 2.784, 5.698], [6.279, 2.517, 5.835], [1.749, 6.162, 6.184], [7.219, 9.412, 6.713], [8.988, 1.961, 7.784], [3.018, 1.673, 9.762], [6.893, 6.013, 16.724], [2.459, 2.173, 5.134], [8.832, 9.543, 6.814], [6.348, 0.927, 16.607], [4.49, 8.226, 11.058], [10.116, 7.426, 10.822], [4.081, 6.63, 13.245], [9.32, 8.074, 6.418], [2.61, 7.685, 8.503], [4.846, 8.746, 6.174], [6.202, 2.205, 7.434], [6.778, 5.261, 6.635], [7.663, 8.392, 13.26], [9.443, 6.507, 6.789], [0.155, 1.184, 9.826], [7.002, 1.743, 12.269], [1.699, 2.822, 7.625], [9.465, 6.393, 8.421], [7.808, 2.2, 5.383], [1.003, 8.202, 11.077], [6.007, 6.24, 10.366], [3.26, 8.761, 5.951], [8.779, 0.531, 15.137], [5.09, 1.649, 5.118], [9.194, 1.832, 6.16], [2.494, 3.83, 11.378], [3.654, 7.979, 12.467], [9.324, 9.931, 8.313], [8.448, 5.421, 10.744], [3.969, 6.852, 8.817], [2.619, 8.9, 7.429], [6.53, 4.688, 8.135], [0.04, 9.009, 16.746], [6.008, 2.848, 11.591], [3.077, 2.262, 8.261], [6.088, 8.315, 7.08], [6.265, 6.781, 6.59], [9.73, 6.088, 9.972], [1.798, 1.435, 11.974], [3.602, 1.123, 5.603], [4.501, 2.294, 11.936], [8.343, 5.433, 6.29], [1.749, 6.509, 7.791], [7.78, 9.633, 12.142], [9.078, 8.198, 14.018], [5.746, 3.326, 8.512], [9.267, 0.896, 8.991], [5.135, 7.448, 9.787], [5.972, 8.356, 8.713], [3.092, 10.142, 5.101], [4.138, 3.494, 8.361], [3.686, 1.599, 16.01], [0.16, 8.526, 23.616], [0.208, 10.278, 25.571], [1.434, 4.116, 16.42], [1.574, 10.276, 24.096], [1.505, 6.547, 21.8], [6.802, 5.008, 19.738], [6.823, 3.269, 24.114], [10.04, 8.906, 18.703], [5.412, 1.524, 23.626], [8.114, 3.416, 20.339], [7.872, 3.59, 15.756], [9.415, 5.02, 25.206], [8.436, 10.175, 18.226], [8.267, 10.274, 25.636], [0.45, 4.886, 21.488], [4.669, 9.296, 16.209], [7.934, 5.019, 23.828], [2.049, 7.643, 12.16], [6.823, 6.77, 24.114], [3.01, 10.274, 25.63], [8.269, 6.773, 25.636], [1.574, 3.275, 24.093], [4.188, 6.697, 21.76], [5.152, 8.582, 21.517], [4.389, 3.339, 21.593], [1.524, 3.106, 22.05], [6.826, 10.271, 24.11], [8.741, 1.38, 21.234], [2.412, 1.613, 20.122], [5.453, 3.269, 25.587], [5.407, 5.019, 23.628], [1.573, 6.776, 24.096], [2.689, 8.526, 23.812], [8.692, 8.754, 20.348], [7.937, 8.521, 23.823], [9.413, 8.522, 25.206], [5.404, 5.0, 21.491], [6.724, 6.883, 21.878], [5.409, 8.515, 23.627], [8.268, 3.269, 25.64], [9.415, 1.523, 25.205], [5.454, 6.768, 25.587], [2.369, 10.002, 20.068], [0.157, 5.025, 23.615], [3.434, 1.736, 21.844], [5.165, 3.991, 17.197], [9.118, 5.408, 20.989], [0.21, 3.275, 25.572], [0.228, 1.412, 21.376], [6.991, 3.579, 21.939], [4.156, 5.023, 25.208], [5.452, 10.272, 25.577], [2.792, 6.66, 20.205], [1.431, 8.195, 19.178], [2.691, 1.524, 23.81], [7.226, 2.029, 19.208], [4.156, 8.522, 25.208], [4.184, 5.202, 19.768], [1.581, 10.519, 22.007], [7.594, 10.608, 20.181], [2.687, 5.028, 23.812], [0.209, 6.773, 25.573], [5.387, 5.726, 18.285], [0.162, 1.529, 23.614], [4.157, 1.522, 25.207], [3.062, 10.359, 18.186], [9.358, 4.12, 18.197], [7.94, 1.522, 23.82], [7.953, 6.886, 20.251], [3.01, 3.275, 25.623], [3.01, 6.776, 25.628], [9.052, 7.049, 18.403], [7.289, 6.927, 12.578], [4.745, 1.546, 17.963], [10.201, 3.167, 20.399], [3.829, 6.897, 17.765], [0.301, 10.568, 19.731], [3.67, 9.315, 13.346], [9.051, 5.61, 16.757], [6.672, 9.951, 21.825], [8.308, 1.688, 16.897], [5.144, 10.402, 14.481], [2.521, 5.945, 14.556], [9.617, 1.117, 12.231], [2.796, 8.614, 17.024], [1.384, 5.145, 19.61], [6.27, 7.476, 19.174], [0.485, 4.032, 11.914], [0.573, 9.664, 11.569], [6.492, 8.787, 14.271], [6.457, 4.34, 12.128], [6.594, 8.983, 17.462], [0.951, 3.446, 18.462], [10.29, 9.716, 14.795], [3.703, 8.435, 20.088], [6.058, 4.491, 15.358], [0.452, 5.079, 10.125], [0.878, 5.298, 13.462], [5.852, 10.147, 19.074], [4.086, 10.406, 21.43], [2.163, 2.647, 15.106]]}, "run_times": ["melt and quench of 2 cells with the learned potential PET-MAD, 64 runs (174 atoms): 2,103 to 5,799 s each on 4 vCPUs (AMD EPYC, Intel Xeon).", "r²SCAN relaxation, 127 runs (174 atoms): 125 to 728 s each on 16 vCPUs (AMD EPYC, Intel Xeon).", "HSE06 single point, 4 runs (174 atoms): 515 to 901 s each on 16 vCPUs (AMD EPYC)."]}